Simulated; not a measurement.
{"formula": "CuNb4Te2Se6", "space_group": "C2/m", "property": "orbital make-up of the electronic states", "method": {"name": "r²SCAN+rVV10, with Löwdin's projections of the states", "program": "our DFT code", "known_error": "In our tests on 61 crystals, our DFT code and VASP agreed within 0.05 eV on a centre and 1 point on a share nine times in ten, but another choice of orbitals often changes a share by 10 to 60% of itself, and typically moves a centre by 0.1 eV, or by 0.3 for an early metal's d and 0.7 for a metal's p."}, "notes": ["Our DFT code projects the states on free atoms' orbitals, made orthogonal by Löwdin's method, and our own script averages over energy, so counts and shares are approximate.", "A shell's centre is the mean energy of the middle 80% of its filled states, over all its element's atoms, and its marks are the means around their 10% and 90% points. Its count includes its share of the bonds, so a formally empty shell has one too.", "Energies are from the Fermi level, and states are counted down to −12 eV, or −17 for Nb 4d, Te 5s, Te 5p and Se 4p. A shell may have gaps between its marks, so its centre is a mean and needn't be a level. Weight in a distant band can pull a mark far out, and the centre too.", "Densities of states are of both spins, and are converged to about 5%, except beside narrow peaks and in dips. Those at the Fermi level are averaged over about 0.1 eV, so beside a steep edge they take in its tail.", "The rest of the states lies in shells that aren't named, such as most elements' outer s, or in no orbital, as between the atoms. Most metals' empty p shells aren't projected on, so their neighbours' counts and shares take in part of that weight.", "These states are calculated without spin–orbit coupling, which would split Se 4p and Te 5p."], "caution": "The crystal's structure or ground state is in some doubt; see the notes after the results.", "structure": {"cell": {"a": 26.968, "b": 3.542, "c": 6.1, "beta": 101.11}, "sites": [["Cu", "2a", 0, 0, 0], ["Nb", "4i", 0.1181, 0, 0.1], ["Nb", "4i", 0.3817, 0, 0.3853], ["Te", "4i", 0.1911, 0, 0.8363], ["Se", "4i", 0.0563, 0, 0.7125], ["Se", "4i", 0.3211, 0, 0.6739], ["Se", "4i", 0.4434, 0, 0.7748]], "relaxed_in": "r²SCAN+rVV10", "starting_structure": "a calculated one, made by putting other elements into a structure from the Materials Project or the Crystallography Open Database and relaxing it with the learned potential PET-OMat"}, "values": {"filled_shells": {"Cu 3d": {"electrons_per_atom": 9.7, "centre_eV": -2.66, "lower_mark_eV": -4.3, "upper_mark_eV": -1.3}, "Nb 4d": {"electrons_per_atom": 4.2, "centre_eV": -2.54, "lower_mark_eV": null, "upper_mark_eV": -0.3}, "Te 5s": {"electrons_per_atom": 1.8, "centre_eV": -11.0, "lower_mark_eV": -11.6, "upper_mark_eV": -6.9}, "Te 5p": {"electrons_per_atom": 4.1, "centre_eV": -2.61, "lower_mark_eV": -4.8, "upper_mark_eV": -0.8}, "Se 4p": {"electrons_per_atom": 4.4, "centre_eV": -3.47, "lower_mark_eV": -5.6, "upper_mark_eV": -1.2}}, "states_at_the_fermi_level_per_eV_per_atom": 0.45, "mean_states_per_eV_per_atom_in_ranges_from_the_fermi_level": {"−1.5 to 0 eV": 0.67, "−0.3 to 0 eV": 0.67, "0 to 0.3 eV": 0.38, "0 to 1.5 eV": 0.15}, "shares_at_the_fermi_level_percent": {"Nb 4d": 62, "Se 4p": 19, "Te 5p": 8, "Cu 3d": 6, "the rest": 5}, "states_at_the_fermi_level_per_eV_per_atom_of_its_element": {"Cu 3d": 0.35, "Nb 4d": 0.92, "Te 5s": 0.01, "Te 5p": 0.24, "Se 4p": 0.18}}, "ground_state": {"method": "r²SCAN+rVV10", "program": "our DFT code", "energy_above_hull_meV_per_atom": 42, "magnetic_order": "antiferromagnetic", "kind_of_order_is_decided_in_this_method": false}, "notes_on_the_results": {"notes": ["Part of Nb 4d lies far down, among the s bands, which pull its lower mark down to −7.6 eV, so that isn't given as a value.", "Within 1.5 eV of the Fermi level the density of states, per eV and atom and averaged over about 0.1 eV, is highest (0.89) at −0.35 eV. Unaveraged, it is under 0.002, as in a gap or a very light band, from about +0.93 to +1.53 eV.", "The remaining notes are on the crystal's structure and ground state.", "The magnetic order is undecided, since the lowest states are too close to rank with confidence. Only some starts reach its moments, and DFT often gives such a metal moments that the real one lacks, so this one's may not be real."]}, "run_times": {"this_property": ["Our DFT code, r²SCAN+rVV10 single point with density of states (26 atoms, 300 k-points, 2,166-point k-mesh for the density of states, spin-polarised): 15 min on 16 vCPUs (AMD EPYC)."]}}